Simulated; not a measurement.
{"step": "CH3N(CH)CH2* → CH3NCH* + CH2*", "face": "IrAl(110)", "about": "Part of a network of reactions for the thermal atomic layer deposition of IrAl on itself. The slab was cut from the crystal at rev-vdW-DF2's lattice (a = 3.006 Å), and is 6.5 Å thick, with its lowest 50% of atoms held and Al and Ir outermost. In rev-vdW-DF2 it had the lowest surface energy, by only 1 to 3%, of 8 endings of 5 low-index faces that aren't polar, each in its smallest cell, at chemical potentials midway between those of the film's equilibria with its two neighbouring solids. In rev-vdW-DF2's tests of this slab with Cl, CO and an adatom, a finer k-mesh than the energies' moved an energy of adsorption by up to 0.04 eV (2.2%), a wider cell (where the site was the same) by 0.02 eV (1.0%), and more held layers by 0.08 eV (4.1%), where the percentages are of those energies' mean size.", "method": "Plane-wave PAW DFT in our DFT code. rev-vdW-DF2 made the structures and vibrations, from starts that learned potentials proposed, and r²SCAN+rVV10, optB88-vdW and RPBE are single points on those structures. optB88-vdW is close kin to rev-vdW-DF2, so their agreement shows little, and RPBE has no dispersion, so it binds large fragments too weakly. A star marks what is adsorbed. Each fragment is alone in its cell on a clean face, where a film that grows is crowded and rough. Energies are electronic, with no zero-point energy unless they say so. The slab is Al32Ir32, with its lowest 32 atoms held, in a cell of 1.02 nm² by 25 Å, with a dipole correction. Its k-mesh is 2×2 shifted for structures and 3×3 for energies, which are extrapolated from a Gaussian smearing of 0.2 eV. Each energy had a search for lower electronic states. rev-vdW-DF2's also tested for a magnet, and the other methods have spin only where it found one. Wavenumbers are with the slab held still, so by the reduced mass the stretch of a bond to one of its atoms is too low, by up to about half where that atom is much the lighter. Reactants and products are each at their lowest found, and apart, from runs that aren't among those timed here. Atoms count as bonded within 1.22 times the sum of their covalent radii plus 0.1 Å, and hollows of different stacking aren't told apart.", "search": "The learned potential PET-MAD began 18 scans and 40 guesses with the bonds half made, and refined the lowest, which it also tried at 24 other places. Another learned potential climbed from 32 copies of the lowest tops. DFT tried 2 of the lowest paths, and a lower one may exist. Moves between sites and conformers are taken to be faster than the step. One calculator jumped between all these structures, which is the likely cause of any warning on its trajectory's energy.", "known_errors": ["Against 15 barriers of small molecules on Ru, Rh, Ir and NiAl, derived from measurements (three are those of functionals that match molecular beams, one of them RPBE), the mean absolute error was 0.41 eV (46% of the mean size) in rev-vdW-DF2, 0.50 (55%) in r²SCAN+rVV10, 0.35 (39%) in optB88-vdW and 0.16 (18%) in RPBE. On average rev-vdW-DF2 put the 7 from the gas 0.56 eV (77%) too low, the 5 splittings on the surface 0.29 eV (31%) too low and the 3 recombinations 0.28 eV (22%) too high. In rev-vdW-DF2, 29 differences between them of over 0.2 eV (0.87 on average) were 58% off, and 86% had the right sign. So rev-vdW-DF2 missed our pass mark (0.2 eV and 25%, with differences under 50% off and 85% right in sign). RPBE met it. Trends between faces are barely tested. No measured case had a halogen, a precursor or a large ligand, or was on Mo or a silicide.", "A random 162 steps were searched again on PET-MAD alone, about three times as hard and from another seed. In rev-vdW-DF2 its top was over 0.1 eV lower (about 14% of a typical barrier) in 24, and that much higher in 11. Only 10 of the lower ones were converged saddles that lead to the products, and those were at most 0.5 eV lower.", "As a test of the program alone, VASP made r²SCAN+rVV10 single points on the same structures for 1099 steps of smaller fragments without spin. Its barriers differed from our DFT code's by a mean 0.004 eV (0.6% of their mean size), and by at most 0.03."], "outcome": "The top is a saddle that was converged on DFT's forces, with a negative curvature along its mode. DFT relaxations from its two sides gave the structures before and after it. Those could stop at 0.05 eV/Å, so either may be a shelf and no true minimum.", "top_above_the_reactants_eV": {"rev-vdW-DF2": 1.13, "r²SCAN+rVV10": 1.15, "optB88-vdW": 1.09, "RPBE": 1.32, "range": "0.23 eV, 20% of their mean size (0.06 eV without RPBE)"}, "reaction_energy_eV": {"rev-vdW-DF2": 0.32, "r²SCAN+rVV10": 0.29, "optB88-vdW": 0.38, "RPBE": 0.44, "range": "0.15 eV, 42% of their mean size (0.09 eV without RPBE)", "signs": "agree"}, "rates": {"about": "By transition-state theory, at kT/h over the highest in free energy of the top and the two sides, with no tunnelling, diffusion or count of equivalent paths. Where two fragments meet, a constant is per site, and is to be multiplied by both coverages. The adsorbate's atoms vibrate harmonically on a rigid slab, with imaginary modes and those under 50 cm⁻¹ raised to that, which understates the entropy of what is loosely bound.", "°C": [200, 300, 400], "forward": {"rev-vdW-DF2_zero_point_change_to_the_top_eV": -0.1, "rev-vdW-DF2_prefactor_over_the_top_at_300_°C_per_s": "2.3e+12", "log10_rate_constant_per_s": {"rev-vdW-DF2": [1.4, 3.4, 4.8], "r²SCAN+rVV10": [1.1, 3.2, 4.6], "optB88-vdW": [1.8, 3.7, 5.0], "RPBE": [-0.7, 1.6, 3.3], "range": [2.5, 2.1, 1.7], "range_without_RPBE": [0.7, 0.5, 0.4]}}, "backward": {"rev-vdW-DF2_zero_point_change_to_the_top_eV": 0.02, "rev-vdW-DF2_prefactor_over_the_top_at_300_°C_per_s": "2.2e+12", "log10_rate_constant_per_s": {"rev-vdW-DF2": [3.6, 5.1, 6.2], "r²SCAN+rVV10": [2.9, 4.6, 5.7], "optB88-vdW": [4.6, 6.0, 6.9], "RPBE": [2.7, 4.4, 5.6], "range": [1.9, 1.6, 1.3], "range_without_RPBE": [1.7, 1.4, 1.2]}}}, "in_rev-vdW-DF2": {"apart": {"CH3N(CH)CH2*": "C to 1 Ir (×2)", "CH2*": "C to 1 Al and 2 Ir; H to 1 Al", "CH3NCH*": "C to 1 Ir; N to 1 Ir"}, "along_the_path": {"before": {"eV_against_the_top_on_the_structures_mesh": -0.54, "parting_N3–C4_Å": 1.5, "bonded": "C to 1 Al and 1 Ir; N to 1 Al; C to 1 Ir"}, "top": {"eV_against_the_top_on_the_structures_mesh": 0.0, "parting_N3–C4_Å": 1.99, "bonded": "C to 1 Ir (×2); N to 1 Al"}, "after": {"eV_against_the_top_on_the_structures_mesh": -0.43, "parting_N3–C4_Å": 3.18, "bonded": "C to 1 Ir (×2); N to 1 Al"}}, "at_the_top": {"bonds_to_the_slab_Å": {"C1–Ir(s)": [1.96], "N3–Al(s)": [1.98], "C4–Ir(s)": [2.0]}, "own_bonds_Å": {"C1–N3": 1.37, "N3–C7": 1.47}, "bader_charge_e": -0.65, "bader_charges_e": {"C1": 0.22, "N3": -1.22, "C4": -0.14, "C7": 0.32}, "work_function_eV": {"clean": 5.22, "with_it": 4.24}, "d_band_centre_of_the_bonded_atoms_when_clean_eV": -1.69, "largest_move_of_a_slab_atom_Å": 0.21, "wavenumbers_cm-1": "388i 115 157 178 188 220 330 341 403 583 688 721 768 881 934 1027 1094 1105 1228 1259 1357 1392 1427 1451 2918 2925 2956 2993 3022 3050", "structure_Å": "C1 0.00 0.00 1.69; H2 -0.63 -0.21 2.57; N3 1.34 0.11 1.94; C4 2.29 -1.64 1.76; H5 1.58 -2.23 2.36; H6 3.10 -1.25 2.38; C7 1.74 0.62 3.26; H8 2.83 0.62 3.34; H9 1.38 1.65 3.37; H10 1.31 -0.01 4.06; Ir(s) -0.71 0.35 -0.11; Al(s) 2.00 0.49 0.11; Ir(s) 2.73 -2.10 -0.13"}}, "run_times": ["a search for a fragment's poses with the learned potential PET-MAD (74 atoms): 350 s on 16 vCPUs (Intel Xeon).", "a search for a step's saddles with the learned potential PET-MAD (74 atoms): 1,118 s on 16 vCPUs (AMD EPYC).", "rev-vdW-DF2 search for a saddle and its ends in our DFT code, with the learned potential PET-MAD choosing the steps (74 atoms): 1,518 s on 16 vCPUs (Intel Xeon).", "rev-vdW-DF2 relaxation of a slab in our DFT code (64 atoms): 18 s on 16 vCPUs (AMD EPYC).", "rev-vdW-DF2 single point on a slab in our DFT code, with a search for lower electronic states, 3 runs (64 to 74 atoms): 13 to 192 s each on 16 vCPUs (AMD EPYC).", "r²SCAN+rVV10 single point on a slab in our DFT code, with a search for lower electronic states, 2 runs (64 to 74 atoms): 79 to 117 s each on 16 vCPUs (AMD EPYC).", "optB88-vdW single point on a slab in our DFT code, with a search for lower electronic states, 2 runs (64 to 74 atoms): 30 to 47 s each on 16 vCPUs (AMD EPYC).", "RPBE single point on a slab in our DFT code, with a search for lower electronic states, 2 runs (64 to 74 atoms): 19 to 34 s each on 16 vCPUs (AMD EPYC).", "searches for saddles and their ends with a learned potential, and not DFT (74 atoms): 6 s on one shared H100.", "rev-vdW-DF2 force constants of an adsorbate by finite differences in our DFT code, 2 runs (74 atoms): 1,067 to 1,068 s each on 16 vCPUs (Intel Xeon)."]}